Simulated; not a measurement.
{"material": "NbB on H-terminated diamond(111)", "family": "contacts to diamond", "design": {"semiconductor": "diamond", "face": "(111)", "contact": "NbB", "termination": "H"}, "name": "NbB on H-terminated diamond(111)", "semiconductor": "diamond", "semiconductor_face": "(111)", "contact": "NbB", "contact_structure": "relaxed from COD 1511254", "contact_space_group": "Cmcm", "spin": "none, so any magnetic order is left out", "terminating_element": "H", "segregated_element": null, "method": "Periodic cells of alternating semiconductor and contact, each with two interfaces and its own orientation of the contact, which takes the strain. The learned potential PET-MAD chose each cell's endings and arrangement. Our DFT code then relaxed all but the semiconductor's middle in r²SCAN (PAW, 480 eV). A barrier joins r²SCAN's Fermi level to the bulk's HSE06 band edges through the electrostatic potential in that middle, with spin–orbit coupling in the valence edge. It and the interface energy are means of the cell's two interfaces. The interface energy is against the bulk semiconductor and the strained contact, whose strain energy is the learned potential's, at the chemical potentials given, which are in the middle of any range that is left free, and against the pure element for any added atoms. That with no reservoir has each cell at the potentials that favour it least, of those that the two crystals allow. A relaxation has settled once its forces are under 0.12 eV/Å and the next step promises under 0.03 eV, or once they are under 0.35 eV/Å and two steps have gained under 0.03 eV.", "check_against_measurements": {"summary": "This method failed its comparison with measurements on such contacts. Against published hole barriers of 38 contacts on bare or terminated diamond, it was 0.62 eV off (root mean square), and 0.31 eV too high on average. The difference between two contacts or terminations was 0.66 eV off, which ties with the 0.67 eV of predicting none. Compounds and interface energies are unchecked. That comparison came before terminated faces were made to keep their order, and a rerun of most of those cases was no better. The calculated gap is 5.30 eV, against a measured 5.47 (as quoted by Baumann and Nemanich, Journal of Applied Physics 83, 2072, 1998). So these values are this method's, and aren't known to be a real contact's.", "properties": {}}, "notes": ["with one cell, the barrier is that of the arrangement found, and another search could give a different one", "every interface is clean and at 0 K; the search lets the outer 3 to 4 Å of each crystal mix, which for a reactive metal can take up most or all of the contact, as that may be only 11 Å thick", "the search is short and can miss the lowest arrangement, and the barriers have no image lowering or band bending", "the k-mesh is shifted to leave out the zone's centre, so states at a band's very edge aren't sampled; a negative barrier means that the Fermi level lies in the band, and its size is rough", "VASP supplied the band edges' small steps from the k-mesh to the true extrema, and the spin–orbit shift", "each face has one terminating atom for each of its outer atoms, and the search favoured arrangements that keep that layer on it under the contact"], "electron_barrier_eV": 3.92, "hole_barrier_eV": 1.38, "hse06_band_gap_eV": 5.3, "interface_energy_J_per_m2": 2.18, "interface_energy_with_no_reservoir_J_per_m2": 2.18, "values_are": "means over the cells", "cells_without_a_result": 0, "barrier_standard_error_eV": 0.14, "barrier_standard_error_is": "from the 0.14 eV by which such a contact's cells usually scatter", "chemical_potentials_against_the_elements_eV": {"C": 0.0, "Nb": -0.85, "B": -0.85}, "cells": [{"contact_face": "(001)", "contact_strains_percent": [1.8, -0.3], "area_angstrom2": 43.9, "formula": "C160H16B24Nb24", "electron_barrier_eV": 3.92, "hole_barrier_eV": 1.38, "interface_energy_J_per_m2": 2.18, "k_mesh": [4, 4, 1], "largest_force_eV_per_angstrom": 0.339, "relaxation_settled": true, "thickest_mixed_layer_angstrom": 0.0, "contact_atoms": 48, "contact_atoms_over_3.6_angstrom_from_the_semiconductors": 48, "structure_from_the_learned_potential": {"lattice_angstrom": [[-1.259, 6.541, 0.0], [-6.294, -2.18, 0.0], [1.328, -2.257, 37.314]], "species": ["Nb", "Nb", "Nb", "B", "B", "B", "B", "B", "B", "Nb", "Nb", "Nb", "B", "B", "B", "Nb", "Nb", "Nb", "H", "H", "H", "H", "H", "H", "H", "H", "C", "C", "C", "C", "C", "C", "C", "C", "C", "C", "C", "C", "C", "C", "C", "C", "C", "C", "C", "C", "C", "C", "C", "C", "C", "C", "C", "C", "C", "C", "C", "C", "C", "C", "C", "C", "C", "C", "C", "C", "C", "C", "C", "C", "C", "C", "C", "C", "C", "C", "C", "C", "C", "C", "C", "C", "C", "C", "C", "C", "C", "C", "C", "C", "C", "C", "C", "C", "C", "C", "C", "C", "C", "C", "C", "C", "C", "C", "C", "C", "C", "C", "C", "C", "C", "C", "C", "C", "C", "C", "C", "C", "C", "C", "C", "C", "C", "C", "C", "C", "C", "C", "C", "C", "C", "C", "C", "C", "C", "C", "C", "C", "C", "C", "C", "C", "C", "C", "C", "C", "C", "C", "C", "C", "C", "C", "C", "C", "C", "C", "C", "C", "C", "C", "C", "C", "C", "C", "C", "C", "C", "C", "C", "C", "C", "C", "C", "C", "C", "C", "C", "C", "C", "C", "C", "C", "C", "C", "C", "C", "H", "H", "H", "H", "H", "H", "H", "H", "Nb", "Nb", "Nb", "B", "B", "B", "Nb", "Nb", "Nb", "B", "B", "B", "B", "B", "B", "Nb", "Nb", "Nb", "Nb", "Nb", "Nb", "B", "B", "B", "B", "B", "B", "Nb", "Nb", "Nb"], "cartesian_positions_angstrom": [[-2.581, -0.424, -17.308], [-0.902, 2.484, -17.308], [-5.518, 3.21, -17.306], [-3.145, 3.778, -17.322], [-4.824, 0.87, -17.322], [-0.209, 0.144, -17.321], [-1.113, 0.665, -15.753], [-4.05, 4.3, -15.751], [-5.728, 1.392, -15.751], [-3.313, 1.935, -15.667], [-1.634, 4.842, -15.667], [-4.991, -0.972, -15.667], [-3.222, 3.822, -14.277], [-0.284, 0.186, -14.277], [-4.902, 0.913, -14.276], [-2.532, -0.448, -14.177], [-0.857, 2.454, -14.177], [-5.462, 3.178, -14.168], [-1.266, 2.178, -11.625], [-2.513, 0.01, -11.629], [-5.03, 4.369, -11.618], [-6.298, 2.184, -11.617], [-3.768, 2.178, -11.618], [-5.029, -0.001, -11.612], [-2.514, 4.362, -11.609], [-7.546, 4.352, -11.609], [-3.771, 2.18, -10.515], [-5.03, -0.003, -10.511], [-2.516, 4.363, -10.509], [-1.254, 2.183, -10.504], [-6.289, -2.184, -10.51], [-2.516, 0.001, -10.508], [-5.035, 4.361, -10.505], [-6.294, 2.181, -10.505], [-1.254, 0.726, -10.031], [-3.774, 0.728, -10.027], [-3.775, 5.09, -10.028], [-5.033, 2.904, -10.03], [-6.287, 0.726, -10.026], [-2.515, 2.91, -10.024], [-5.035, -1.455, -10.018], [-1.257, 5.086, -10.021], [-3.775, 0.728, -8.481], [-2.518, 2.906, -8.477], [-5.036, 2.907, -8.481], [-6.296, 0.729, -8.479], [-1.259, 0.729, -8.482], [-3.779, 5.091, -8.478], [-5.038, -1.453, -8.476], [-1.259, 5.087, -8.478], [-3.777, 3.636, -7.963], [-5.035, 1.453, -7.97], [-6.297, -0.725, -7.964], [-3.78, -0.724, -7.963], [-2.517, 5.816, -7.966], [-1.26, 3.635, -7.962], [-2.517, 1.452, -7.964], [-6.295, 3.634, -7.964], [-6.29, -0.724, -6.422], [-5.036, 1.45, -6.427], [-3.773, 3.632, -6.417], [-2.514, 5.814, -6.425], [-3.772, -0.723, -6.421], [-1.257, 3.635, -6.419], [-2.512, 1.453, -6.42], [-6.291, 3.637, -6.422], [-5.032, -0.0, -5.91], [-6.293, -2.176, -5.915], [-3.778, 2.176, -5.912], [-1.253, 2.182, -5.909], [-2.516, 4.363, -5.908], [-2.511, -0.002, -5.909], [-6.29, 2.182, -5.91], [-5.032, 4.365, -5.907], [-7.556, 4.363, -4.374], [-5.036, 0.001, -4.371], [-1.258, 2.18, -4.368], [-3.777, 2.182, -4.371], [-5.036, 4.363, -4.364], [-2.518, 0.002, -4.369], [-2.517, 4.359, -4.367], [-6.297, 2.182, -4.366], [-5.04, -1.452, -3.856], [-6.294, 0.726, -3.855], [-3.775, 5.089, -3.854], [-3.777, 0.727, -3.855], [-5.035, 2.907, -3.854], [-1.262, 5.092, -3.854], [-1.26, 0.726, -3.855], [-2.518, 2.904, -3.854], [-5.036, -1.454, -2.313], [-6.294, 0.727, -2.313], [-3.777, 5.088, -2.313], [-3.777, 0.727, -2.313], [-5.036, 2.907, -2.313], [-1.259, 5.088, -2.313], [-1.259, 0.727, -2.313], [-2.518, 2.907, -2.313], [-3.777, -0.727, -1.799], [-5.036, 1.454, -1.799], [-2.518, 5.814, -1.799], [-2.518, 1.454, -1.799], [-3.777, 3.634, -1.799], [-6.294, 3.634, -1.799], [-6.294, -0.727, -1.799], [-1.259, 3.634, -1.799], [-3.777, -0.727, -0.257], [-5.036, 1.454, -0.257], [-2.518, 5.814, -0.257], [-2.518, 1.454, -0.257], [-3.777, 3.634, -0.257], [-6.294, 3.634, -0.257], [-6.294, -0.727, -0.257], [-1.259, 3.634, -0.257], [-2.518, 0.0, 0.257], [-3.777, 2.18, 0.257], [-6.294, -2.18, 0.257], [-1.259, 2.18, 0.257], [-2.518, 4.361, 0.257], [-5.036, 4.361, 0.257], [-5.036, 0.0, 0.257], [-6.294, 2.18, 0.257], [-2.518, 0.0, 1.799], [-3.777, 2.18, 1.799], [-6.294, -2.18, 1.799], [-1.259, 2.18, 1.799], [-2.518, 4.361, 1.799], [-5.036, 4.361, 1.799], [-5.036, 0.0, 1.799], [-6.294, 2.18, 1.799], [-1.259, 0.727, 2.313], [-2.518, 2.907, 2.313], [-5.036, -1.454, 2.313], [-6.294, 0.727, 2.313], [-1.259, 5.088, 2.313], [-3.777, 5.088, 2.313], [-3.777, 0.727, 2.313], [-5.036, 2.907, 2.313], [-1.257, 0.727, 3.856], [-2.516, 2.91, 3.854], [-5.033, -1.456, 3.856], [-6.29, 0.727, 3.855], [-1.258, 5.087, 3.854], [-3.776, 5.09, 3.857], [-3.773, 0.728, 3.856], [-5.031, 2.91, 3.856], [-6.29, -0.727, 4.367], [-5.032, 1.455, 4.367], [-2.515, 1.457, 4.367], [-3.773, 3.637, 4.367], [-2.516, 5.814, 4.364], [-1.257, 3.634, 4.367], [-6.293, 3.632, 4.365], [-3.778, -0.725, 4.365], [-6.293, -0.734, 5.908], [-3.776, 3.633, 5.908], [-5.028, 1.453, 5.909], [-2.516, 5.814, 5.904], [-2.512, 1.45, 5.909], [-6.288, 3.63, 5.906], [-1.255, 3.632, 5.91], [-3.776, -0.726, 5.907], [-7.549, 4.353, 6.417], [-2.517, 4.36, 6.415], [-3.769, 2.181, 6.42], [-6.288, 2.177, 6.422], [-5.036, -0.002, 6.421], [-1.255, 2.178, 6.422], [-2.515, -0.004, 6.422], [-5.033, 4.362, 6.419], [-7.551, 4.36, 7.963], [-2.514, 4.362, 7.963], [-2.516, -0.004, 7.973], [-5.029, -0.003, 7.97], [-3.772, 2.176, 7.97], [-1.259, 2.179, 7.973], [-6.294, 2.179, 7.974], [-5.035, 4.365, 7.972], [-1.257, 0.723, 8.448], [-1.259, 5.089, 8.45], [-6.29, 0.721, 8.436], [-3.771, 5.085, 8.445], [-5.031, 2.909, 8.442], [-5.036, -1.455, 8.452], [-2.516, 2.91, 8.45], [-3.774, 0.724, 8.457], [-1.267, 5.092, 9.548], [-5.028, -1.46, 9.552], [-2.513, 2.911, 9.55], [-3.776, 0.727, 9.558], [-1.252, 0.722, 9.561], [-3.764, 5.079, 9.558], [-6.282, 0.727, 9.557], [-5.028, 2.907, 9.564], [-2.05, -0.282, 12.102], [-4.981, 3.344, 12.111], [-6.657, 0.442, 12.111], [-2.614, 1.982, 12.209], [-4.293, -0.928, 12.209], [-7.232, 2.709, 12.21], [-5.877, -1.949, 13.605], [-2.52, 3.865, 13.605], [-4.198, 0.957, 13.604], [-4.723, 5.136, 13.685], [-1.786, 1.502, 13.685], [-6.401, 2.228, 13.686], [-1.014, 4.931, 15.255], [-2.693, 2.024, 15.256], [-4.371, -0.883, 15.256], [-1.996, -0.314, 15.241], [-4.933, 3.32, 15.243], [-6.612, 0.413, 15.243], [-2.512, 3.86, 16.83], [-5.87, -1.955, 16.83], [-4.191, 0.953, 16.83], [-4.749, 5.152, 16.838], [-1.812, 1.517, 16.838], [-6.428, 2.244, 16.838], [-4.376, -0.879, 18.412], [-2.698, 2.028, 18.412], [-1.019, 4.935, 18.411], [-6.612, 0.414, 18.42], [-4.934, 3.321, 18.42], [-1.997, -0.313, 18.42]]}, "structure_relaxed_in_r2scan": {"lattice_angstrom": [[-1.259, 6.541, 0.0], [-6.294, -2.18, 0.0], [1.333, -2.271, 37.265]], "species": ["Nb", "Nb", "Nb", "B", "B", "B", "B", "B", "B", "Nb", "Nb", "Nb", "B", "B", "B", "Nb", "Nb", "Nb", "H", "H", "H", "H", "H", "H", "H", "H", "C", "C", "C", "C", "C", "C", "C", "C", "C", "C", "C", "C", "C", "C", "C", "C", "C", "C", "C", "C", "C", "C", "C", "C", "C", "C", "C", "C", "C", "C", "C", "C", "C", "C", "C", "C", "C", "C", "C", "C", "C", "C", "C", "C", "C", "C", "C", "C", "C", "C", "C", "C", "C", "C", "C", "C", "C", "C", "C", "C", "C", "C", "C", "C", "C", "C", "C", "C", "C", "C", "C", "C", "C", "C", "C", "C", "C", "C", "C", "C", "C", "C", "C", "C", "C", "C", "C", "C", "C", "C", "C", "C", "C", "C", "C", "C", "C", "C", "C", "C", "C", "C", "C", "C", "C", "C", "C", "C", "C", "C", "C", "C", "C", "C", "C", "C", "C", "C", "C", "C", "C", "C", "C", "C", "C", "C", "C", "C", "C", "C", "C", "C", "C", "C", "C", "C", "C", "C", "C", "C", "C", "C", "C", "C", "C", "C", "C", "C", "C", "C", "C", "C", "C", "C", "C", "C", "C", "C", "C", "C", "H", "H", "H", "H", "H", "H", "H", "H", "Nb", "Nb", "Nb", "B", "B", "B", "Nb", "Nb", "Nb", "B", "B", "B", "B", "B", "B", "Nb", "Nb", "Nb", "Nb", "Nb", "Nb", "B", "B", "B", "B", "B", "B", "Nb", "Nb", "Nb"], "cartesian_positions_angstrom": [[-2.568, -0.423, -17.306], [-0.889, 2.484, -17.306], [-5.505, 3.211, -17.306], [-3.138, 3.782, -17.318], [-4.817, 0.876, -17.318], [-0.201, 0.149, -17.318], [-1.116, 0.677, -15.774], [-4.053, 4.312, -15.774], [-5.732, 1.403, -15.774], [-3.314, 1.946, -15.677], [-1.635, 4.853, -15.676], [-4.992, -0.962, -15.676], [-3.216, 3.828, -14.297], [-0.279, 0.193, -14.297], [-4.895, 0.921, -14.297], [-2.501, -0.46, -14.218], [-0.824, 2.445, -14.217], [-5.438, 3.173, -14.218], [-1.259, 2.17, -11.624], [-2.508, 0.013, -11.62], [-5.032, 4.366, -11.618], [-6.296, 2.176, -11.624], [-3.774, 2.178, -11.629], [-5.037, 0.004, -11.605], [-2.517, 4.358, -11.62], [-7.553, 4.362, -11.628], [-3.774, 2.183, -10.527], [-5.038, 0.001, -10.503], [-2.514, 4.358, -10.518], [-1.259, 2.182, -10.509], [-6.293, -2.181, -10.524], [-2.514, -0.002, -10.506], [-5.036, 4.36, -10.507], [-6.293, 2.185, -10.513], [-1.254, 0.727, -10.031], [-3.774, 0.731, -10.032], [-3.773, 5.084, -10.029], [-5.031, 2.905, -10.029], [-6.298, 0.732, -10.025], [-2.518, 2.906, -10.023], [-5.038, -1.457, -10.025], [-1.258, 5.09, -10.028], [-3.776, 0.724, -8.48], [-2.522, 2.907, -8.474], [-5.029, 2.908, -8.48], [-6.294, 0.728, -8.473], [-1.258, 0.722, -8.478], [-3.78, 5.088, -8.478], [-5.037, -1.45, -8.477], [-1.254, 5.086, -8.477], [-3.777, 3.638, -7.963], [-5.033, 1.454, -7.968], [-6.297, -0.726, -7.965], [-3.777, -0.727, -7.96], [-2.516, 5.808, -7.97], [-1.262, 3.632, -7.964], [-2.516, 1.45, -7.97], [-6.288, 3.636, -7.97], [-6.296, -0.726, -6.42], [-5.035, 1.454, -6.424], [-3.777, 3.634, -6.422], [-2.517, 5.814, -6.425], [-3.777, -0.729, -6.416], [-1.256, 3.634, -6.42], [-2.519, 1.457, -6.426], [-6.292, 3.635, -6.427], [-5.036, 0.001, -5.904], [-6.292, -2.182, -5.91], [-3.776, 2.181, -5.91], [-1.26, 2.18, -5.907], [-2.517, 4.36, -5.91], [-2.516, 0.003, -5.912], [-6.293, 2.184, -5.91], [-5.034, 4.358, -5.908], [-7.55, 4.361, -4.368], [-5.036, -0.002, -4.362], [-1.261, 2.182, -4.365], [-3.778, 2.181, -4.37], [-5.036, 4.359, -4.368], [-2.519, 0.002, -4.369], [-2.521, 4.364, -4.369], [-6.298, 2.184, -4.37], [-5.033, -1.456, -3.852], [-6.294, 0.731, -3.854], [-3.78, 5.089, -3.855], [-3.777, 0.729, -3.852], [-5.037, 2.906, -3.854], [-1.261, 5.088, -3.854], [-1.257, 0.727, -3.856], [-2.521, 2.91, -3.854], [-5.036, -1.454, -2.313], [-6.294, 0.727, -2.313], [-3.777, 5.088, -2.313], [-3.777, 0.727, -2.313], [-5.036, 2.907, -2.313], [-1.259, 5.088, -2.313], [-1.259, 0.727, -2.313], [-2.518, 2.907, -2.313], [-3.777, -0.727, -1.799], [-5.036, 1.454, -1.799], [-2.518, 5.814, -1.799], [-2.518, 1.454, -1.799], [-3.777, 3.634, -1.799], [-6.294, 3.634, -1.799], [-6.294, -0.727, -1.799], [-1.259, 3.634, -1.799], [-3.777, -0.727, -0.257], [-5.036, 1.454, -0.257], [-2.518, 5.814, -0.257], [-2.518, 1.454, -0.257], [-3.777, 3.634, -0.257], [-6.294, 3.634, -0.257], [-6.294, -0.727, -0.257], [-1.259, 3.634, -0.257], [-2.518, 0.0, 0.257], [-3.777, 2.18, 0.257], [-6.294, -2.18, 0.257], [-1.259, 2.18, 0.257], [-2.518, 4.361, 0.257], [-5.036, 4.361, 0.257], [-5.036, 0.0, 0.257], [-6.294, 2.18, 0.257], [-2.518, 0.0, 1.799], [-3.777, 2.18, 1.799], [-6.294, -2.18, 1.799], [-1.259, 2.18, 1.799], [-2.518, 4.361, 1.799], [-5.036, 4.361, 1.799], [-5.036, 0.0, 1.799], [-6.294, 2.18, 1.799], [-1.259, 0.727, 2.313], [-2.518, 2.907, 2.313], [-5.036, -1.454, 2.313], [-6.294, 0.727, 2.313], [-1.259, 5.088, 2.313], [-3.777, 5.088, 2.313], [-3.777, 0.727, 2.313], [-5.036, 2.907, 2.313], [-1.255, 0.727, 3.855], [-2.515, 2.904, 3.856], [-5.033, -1.454, 3.855], [-6.296, 0.727, 3.856], [-1.256, 5.087, 3.856], [-3.777, 5.088, 3.856], [-3.774, 0.726, 3.855], [-5.032, 2.908, 3.856], [-6.291, -0.727, 4.371], [-5.033, 1.452, 4.365], [-2.515, 1.45, 4.369], [-3.772, 3.634, 4.369], [-2.516, 5.814, 4.369], [-1.258, 3.633, 4.369], [-6.291, 3.634, 4.37], [-3.776, -0.728, 4.372], [-6.289, -0.731, 5.913], [-3.773, 3.626, 5.91], [-5.033, 1.453, 5.908], [-2.516, 5.811, 5.912], [-2.512, 1.451, 5.911], [-6.29, 3.631, 5.913], [-1.26, 3.63, 5.909], [-3.778, -0.732, 5.915], [-7.55, 4.356, 6.422], [-2.515, 4.355, 6.422], [-3.772, 2.173, 6.422], [-6.294, 2.175, 6.417], [-5.033, 0.0, 6.421], [-1.253, 2.178, 6.419], [-2.519, -0.004, 6.417], [-5.03, 4.355, 6.421], [-7.553, 4.358, 7.971], [-2.511, 4.358, 7.969], [-2.513, -0.003, 7.966], [-5.034, -0.007, 7.971], [-3.776, 2.174, 7.974], [-1.257, 2.176, 7.969], [-6.296, 2.177, 7.972], [-5.035, 4.359, 7.972], [-1.257, 0.723, 8.451], [-1.256, 5.087, 8.46], [-6.294, 0.721, 8.451], [-3.772, 5.085, 8.446], [-5.036, 2.905, 8.448], [-5.035, -1.459, 8.463], [-2.516, 2.904, 8.453], [-3.773, 0.719, 8.456], [-1.249, 5.09, 9.563], [-5.035, -1.458, 9.565], [-2.517, 2.895, 9.555], [-3.778, 0.722, 9.557], [-1.25, 0.727, 9.561], [-3.778, 5.078, 9.556], [-6.29, 0.732, 9.566], [-5.04, 2.896, 9.563], [-2.071, -0.273, 12.166], [-5.009, 3.359, 12.163], [-6.686, 0.455, 12.163], [-2.615, 1.979, 12.242], [-4.293, -0.928, 12.242], [-7.231, 2.706, 12.243], [-5.875, -1.953, 13.622], [-2.518, 3.861, 13.622], [-4.196, 0.954, 13.622], [-4.716, 5.129, 13.719], [-1.778, 1.497, 13.719], [-6.394, 2.222, 13.72], [-1.014, 4.931, 15.264], [-2.693, 2.024, 15.264], [-4.371, -0.883, 15.264], [-2.005, -0.311, 15.251], [-4.942, 3.323, 15.252], [-6.62, 0.415, 15.252], [-2.502, 3.852, 16.803], [-5.859, -1.962, 16.803], [-4.18, 0.945, 16.803], [-4.75, 5.15, 16.831], [-1.812, 1.516, 16.831], [-6.428, 2.242, 16.831], [-4.364, -0.888, 18.379], [-2.685, 2.02, 18.379], [-1.007, 4.927, 18.379], [-6.611, 0.41, 18.407], [-4.933, 3.317, 18.407], [-1.996, -0.317, 18.407]]}}], "run_times": ["structure search with the learned potential PET-MAD, 6 runs (152 to 258 atoms): 958 to 2,910 s each on 16 vCPUs (AMD EPYC, Intel Xeon).", "r²SCAN relaxation in our DFT code (224 atoms): 127 s on 16 vCPUs (AMD EPYC).", "r²SCAN single point in our DFT code (224 atoms): 493 s on 16 vCPUs (AMD EPYC)."]}